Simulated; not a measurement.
{"series": "A molecule breaks one of a surface atom's bonds (the etchant: HF; the proton's relay: none; the surface: bare α-quartz SiO₂(0001), closed by siloxane bridges; the site: 1; the atom's end groups at first: none; the kind of bond: one to the solid; the earlier steps' gas: HF)", "what_changes": "the number of earlier steps on that atom", "about": "These values are gathered from the members' own records, and the series may have further members that aren't given here. A pair of members is compared in the methods that have both. The methods disagree on it if two put it in opposite orders, each by more than any stated margin, and it's otherwise too close to tell if one is within that margin. Signs are counted likewise. A percentage is null where the mean size is within the margin. Agreement between methods doesn't show that they're right.", "quantities": [{"quantity": "the barrier from the lowest earlier minimum on the surface to the saddle, in eV", "methods_and_checks": ["Plane-wave PAW DFT on slabs in VASP 6.6.1, with no zero-point terms. A learned potential proposed the structures, r²SCAN+rVV10 converged them, and any other method is a single point on those. Where 17 saddles from the same search were set against experiments, mostly for small molecules on silicon and metals, r²SCAN+rVV10's energy from the gas was off by 0.38 eV on average (70% of their mean size), and too low in 16. Against seven measured activation energies of eliminations from silanes, halodisilanes and germanes in the gas, r²SCAN+rVV10 with zero-point terms was off by 0.18 eV on average (8%), and missed our mark on the changes between like reactions (0.28 eV off, or about 100% of their mean size). On those molecules ωB97M-V (7%) and CCSD(T) (5%) met our marks. The highest step of one atom's removal didn't predict the measured activation energies of eight whole etches of Si and SiO₂, and missed our mark. Three of those, all by halogens or their atoms, had a stage for which no path to a stable product was found, and the other five were off by 0.8 eV on average (about 80%). These checks, and any counts of repeated searches, are from calculations in our DFT code, another code. The quickest 26 of 28 steps that were searched afresh in both codes had the same sort of outcome, though in one a search found only a part of the path. Their r²SCAN+rVV10 barriers and other energies differed by a mean 0.018 eV (under 2%), and by at most 0.05 eV but for two reaction energies (0.13 and 0.28 eV), whose searches probably found different products. The other 2 weren't compared. RPBE has no dispersion term, so can put a state that dispersion binds, as it does a large adsorbed molecule, far too high. The methods' agreement is therefore also counted without it. A value “on a cluster” is a hybrid's on the slab, corrected to the named method on a cluster that is cut from it, and so isn't independent of that hybrid's."], "members": [{"member": "1, (*O)₃SiF, bond to *O (a back bond)", "note": "Its own record lists a doubt.", "r²SCAN+rVV10": 1.16, "CCSD(T) on a cluster": 1.35, "HSE06-D3(BJ)": 1.23, "rev-vdW-DF2": 1.11, "RPBE": 1.23, "ωB97M-V on a cluster": 1.24}, {"member": "2, (*O)₂SiF₂, bond to *O (a back bond)", "note": "Its own record lists a doubt.", "r²SCAN+rVV10": 0.79, "CCSD(T) on a cluster": 1.03, "HSE06-D3(BJ)": 0.93, "rev-vdW-DF2": 0.79, "RPBE": 1.15, "ωB97M-V on a cluster": 0.91}, {"member": "3, (*O)SiF₃, bond to *O (a back bond)", "note": "Its own record lists a doubt.", "r²SCAN+rVV10": 0.95, "CCSD(T) on a cluster": 1.16, "HSE06-D3(BJ)": 1.01, "rev-vdW-DF2": 0.88, "RPBE": 0.97, "ωB97M-V on a cluster": 1.06}], "agreement": {"margin": 0.03, "all methods but CCSD(T) on a cluster and RPBE and ωB97M-V on a cluster": {"on_each_member's_sign": {"agree": 3, "disagree": 0}, "on_each_pair's_order": {"agree": 3, "disagree": 0}}, "all methods": {"on_each_member's_sign": {"agree": 3, "disagree": 0}, "on_each_pair's_order": {"agree": 2, "disagree": 1}}, "HSE06-D3(BJ) against r²SCAN+rVV10": {"on_each_member's_sign": {"agree": 3, "disagree": 0}, "on_each_pair's_order": {"agree": 3, "disagree": 0}, "mean_difference": 0.09, "mean_absolute_difference_as_percent_of_the_mean_size": 9.3, "mean_absolute_difference_in_changes_between_members_as_percent_of_their_mean_size": 21.6}, "rev-vdW-DF2 against r²SCAN+rVV10": {"on_each_member's_sign": {"agree": 3, "disagree": 0}, "on_each_pair's_order": {"agree": 3, "disagree": 0}, "mean_difference": -0.04, "mean_absolute_difference_as_percent_of_the_mean_size": 4.1, "mean_absolute_difference_in_changes_between_members_as_percent_of_their_mean_size": 18.9}, "CCSD(T) on a cluster against r²SCAN+rVV10": {"on_each_member's_sign": {"agree": 3, "disagree": 0}, "on_each_pair's_order": {"agree": 3, "disagree": 0}, "mean_difference": 0.213, "mean_absolute_difference_as_percent_of_the_mean_size": 22.1, "mean_absolute_difference_in_changes_between_members_as_percent_of_their_mean_size": 13.5}, "RPBE against r²SCAN+rVV10": {"on_each_member's_sign": {"agree": 3, "disagree": 0}, "on_each_pair's_order": {"agree": 2, "disagree": 1}, "mean_difference": 0.15, "mean_absolute_difference_as_percent_of_the_mean_size": 15.5, "mean_absolute_difference_in_changes_between_members_as_percent_of_their_mean_size": 91.9}, "ωB97M-V on a cluster against r²SCAN+rVV10": {"on_each_member's_sign": {"agree": 3, "disagree": 0}, "on_each_pair's_order": {"agree": 3, "disagree": 0}, "mean_difference": 0.103, "mean_absolute_difference_as_percent_of_the_mean_size": 10.7, "mean_absolute_difference_in_changes_between_members_as_percent_of_their_mean_size": 10.8}}}, {"quantity": "the largest rise on the whole way from the reactants to the products, any desorption included, in eV", "methods_and_checks": ["Plane-wave PAW DFT on slabs in VASP 6.6.1, with no zero-point terms. A learned potential proposed the structures, r²SCAN+rVV10 converged them, and any other method is a single point on those. Where 17 saddles from the same search were set against experiments, mostly for small molecules on silicon and metals, r²SCAN+rVV10's energy from the gas was off by 0.38 eV on average (70% of their mean size), and too low in 16. Against seven measured activation energies of eliminations from silanes, halodisilanes and germanes in the gas, r²SCAN+rVV10 with zero-point terms was off by 0.18 eV on average (8%), and missed our mark on the changes between like reactions (0.28 eV off, or about 100% of their mean size). On those molecules ωB97M-V (7%) and CCSD(T) (5%) met our marks. The highest step of one atom's removal didn't predict the measured activation energies of eight whole etches of Si and SiO₂, and missed our mark. Three of those, all by halogens or their atoms, had a stage for which no path to a stable product was found, and the other five were off by 0.8 eV on average (about 80%). These checks, and any counts of repeated searches, are from calculations in our DFT code, another code. The quickest 26 of 28 steps that were searched afresh in both codes had the same sort of outcome, though in one a search found only a part of the path. Their r²SCAN+rVV10 barriers and other energies differed by a mean 0.018 eV (under 2%), and by at most 0.05 eV but for two reaction energies (0.13 and 0.28 eV), whose searches probably found different products. The other 2 weren't compared. RPBE has no dispersion term, so can put a state that dispersion binds, as it does a large adsorbed molecule, far too high. The methods' agreement is therefore also counted without it. A value “on a cluster” is a hybrid's on the slab, corrected to the named method on a cluster that is cut from it, and so isn't independent of that hybrid's."], "members": [{"member": "1, (*O)₃SiF, bond to *O (a back bond)", "note": "Its own record lists a doubt.", "r²SCAN+rVV10": 1.16, "CCSD(T) on a cluster": 1.35, "HSE06-D3(BJ)": 1.23, "rev-vdW-DF2": 1.11, "RPBE": 1.23, "ωB97M-V on a cluster": 1.24}, {"member": "2, (*O)₂SiF₂, bond to *O (a back bond)", "note": "Its own record lists a doubt.", "r²SCAN+rVV10": 0.79, "CCSD(T) on a cluster": 1.03, "HSE06-D3(BJ)": 0.93, "rev-vdW-DF2": 0.79, "RPBE": 1.15, "ωB97M-V on a cluster": 0.91}, {"member": "3, (*O)SiF₃, bond to *O (a back bond)", "note": "Its own record lists a doubt.", "r²SCAN+rVV10": 0.95, "CCSD(T) on a cluster": 1.16, "HSE06-D3(BJ)": 1.01, "rev-vdW-DF2": 0.88, "RPBE": 1.07, "ωB97M-V on a cluster": 1.06}], "agreement": {"margin": 0.03, "all methods but CCSD(T) on a cluster and RPBE and ωB97M-V on a cluster": {"on_each_member's_sign": {"agree": 3, "disagree": 0}, "on_each_pair's_order": {"agree": 3, "disagree": 0}}, "all methods": {"on_each_member's_sign": {"agree": 3, "disagree": 0}, "on_each_pair's_order": {"agree": 2, "disagree": 1}}, "HSE06-D3(BJ) against r²SCAN+rVV10": {"on_each_member's_sign": {"agree": 3, "disagree": 0}, "on_each_pair's_order": {"agree": 3, "disagree": 0}, "mean_difference": 0.09, "mean_absolute_difference_as_percent_of_the_mean_size": 9.3, "mean_absolute_difference_in_changes_between_members_as_percent_of_their_mean_size": 21.6}, "rev-vdW-DF2 against r²SCAN+rVV10": {"on_each_member's_sign": {"agree": 3, "disagree": 0}, "on_each_pair's_order": {"agree": 3, "disagree": 0}, "mean_difference": -0.04, "mean_absolute_difference_as_percent_of_the_mean_size": 4.1, "mean_absolute_difference_in_changes_between_members_as_percent_of_their_mean_size": 18.9}, "CCSD(T) on a cluster against r²SCAN+rVV10": {"on_each_member's_sign": {"agree": 3, "disagree": 0}, "on_each_pair's_order": {"agree": 3, "disagree": 0}, "mean_difference": 0.213, "mean_absolute_difference_as_percent_of_the_mean_size": 22.1, "mean_absolute_difference_in_changes_between_members_as_percent_of_their_mean_size": 13.5}, "RPBE against r²SCAN+rVV10": {"on_each_member's_sign": {"agree": 3, "disagree": 0}, "on_each_pair's_order": {"agree": 2, "disagree": 1}, "mean_difference": 0.183, "mean_absolute_difference_as_percent_of_the_mean_size": 19.0, "mean_absolute_difference_in_changes_between_members_as_percent_of_their_mean_size": 78.4}, "ωB97M-V on a cluster against r²SCAN+rVV10": {"on_each_member's_sign": {"agree": 3, "disagree": 0}, "on_each_pair's_order": {"agree": 3, "disagree": 0}, "mean_difference": 0.103, "mean_absolute_difference_as_percent_of_the_mean_size": 10.7, "mean_absolute_difference_in_changes_between_members_as_percent_of_their_mean_size": 10.8}}}, {"quantity": "the saddle's energy from the gas, in eV", "methods_and_checks": ["Plane-wave PAW DFT on slabs in VASP 6.6.1, with no zero-point terms. A learned potential proposed the structures, r²SCAN+rVV10 converged them, and any other method is a single point on those. Where 17 saddles from the same search were set against experiments, mostly for small molecules on silicon and metals, r²SCAN+rVV10's energy from the gas was off by 0.38 eV on average (70% of their mean size), and too low in 16. Against seven measured activation energies of eliminations from silanes, halodisilanes and germanes in the gas, r²SCAN+rVV10 with zero-point terms was off by 0.18 eV on average (8%), and missed our mark on the changes between like reactions (0.28 eV off, or about 100% of their mean size). On those molecules ωB97M-V (7%) and CCSD(T) (5%) met our marks. The highest step of one atom's removal didn't predict the measured activation energies of eight whole etches of Si and SiO₂, and missed our mark. Three of those, all by halogens or their atoms, had a stage for which no path to a stable product was found, and the other five were off by 0.8 eV on average (about 80%). These checks, and any counts of repeated searches, are from calculations in our DFT code, another code. The quickest 26 of 28 steps that were searched afresh in both codes had the same sort of outcome, though in one a search found only a part of the path. Their r²SCAN+rVV10 barriers and other energies differed by a mean 0.018 eV (under 2%), and by at most 0.05 eV but for two reaction energies (0.13 and 0.28 eV), whose searches probably found different products. The other 2 weren't compared. RPBE has no dispersion term, so can put a state that dispersion binds, as it does a large adsorbed molecule, far too high. The methods' agreement is therefore also counted without it. A value “on a cluster” is a hybrid's on the slab, corrected to the named method on a cluster that is cut from it, and so isn't independent of that hybrid's."], "members": [{"member": "1, (*O)₃SiF, bond to *O (a back bond)", "note": "Its own record lists a doubt.", "r²SCAN+rVV10": 0.82, "CCSD(T) on a cluster": 1.08, "HSE06-D3(BJ)": 0.95, "rev-vdW-DF2": 0.81, "RPBE": 1.17, "ωB97M-V on a cluster": 0.95}, {"member": "2, (*O)₂SiF₂, bond to *O (a back bond)", "note": "Its own record lists a doubt.", "r²SCAN+rVV10": 0.51, "CCSD(T) on a cluster": 0.82, "HSE06-D3(BJ)": 0.7, "rev-vdW-DF2": 0.56, "RPBE": 1.14, "ωB97M-V on a cluster": 0.68}, {"member": "3, (*O)SiF₃, bond to *O (a back bond)", "note": "Its own record lists a doubt.", "r²SCAN+rVV10": 0.64, "CCSD(T) on a cluster": 0.95, "HSE06-D3(BJ)": 0.8, "rev-vdW-DF2": 0.66, "RPBE": 1.07, "ωB97M-V on a cluster": 0.81}], "agreement": {"margin": 0.03, "all methods but CCSD(T) on a cluster and RPBE and ωB97M-V on a cluster": {"on_each_member's_sign": {"agree": 3, "disagree": 0}, "on_each_pair's_order": {"agree": 3, "disagree": 0}}, "all methods": {"on_each_member's_sign": {"agree": 3, "disagree": 0}, "on_each_pair's_order": {"agree": 1, "disagree": 1, "too_close_to_tell": 1}}, "HSE06-D3(BJ) against r²SCAN+rVV10": {"on_each_member's_sign": {"agree": 3, "disagree": 0}, "on_each_pair's_order": {"agree": 3, "disagree": 0}, "mean_difference": 0.16, "mean_absolute_difference_as_percent_of_the_mean_size": 24.4, "mean_absolute_difference_in_changes_between_members_as_percent_of_their_mean_size": 19.4}, "rev-vdW-DF2 against r²SCAN+rVV10": {"on_each_member's_sign": {"agree": 3, "disagree": 0}, "on_each_pair's_order": {"agree": 3, "disagree": 0}, "mean_difference": 0.02, "mean_absolute_difference_as_percent_of_the_mean_size": 4.1, "mean_absolute_difference_in_changes_between_members_as_percent_of_their_mean_size": 19.4}, "CCSD(T) on a cluster against r²SCAN+rVV10": {"on_each_member's_sign": {"agree": 3, "disagree": 0}, "on_each_pair's_order": {"agree": 3, "disagree": 0}, "mean_difference": 0.293, "mean_absolute_difference_as_percent_of_the_mean_size": 44.7, "mean_absolute_difference_in_changes_between_members_as_percent_of_their_mean_size": 16.1}, "RPBE against r²SCAN+rVV10": {"on_each_member's_sign": {"agree": 3, "disagree": 0}, "on_each_pair's_order": {"agree": 1, "disagree": 1, "too_close_to_tell": 1}, "mean_difference": 0.47, "mean_absolute_difference_as_percent_of_the_mean_size": 71.6, "mean_absolute_difference_in_changes_between_members_as_percent_of_their_mean_size": 90.3}, "ωB97M-V on a cluster against r²SCAN+rVV10": {"on_each_member's_sign": {"agree": 3, "disagree": 0}, "on_each_pair's_order": {"agree": 3, "disagree": 0}, "mean_difference": 0.157, "mean_absolute_difference_as_percent_of_the_mean_size": 23.9, "mean_absolute_difference_in_changes_between_members_as_percent_of_their_mean_size": 12.9}}}, {"quantity": "the adsorption energy, in eV", "methods_and_checks": ["Plane-wave PAW DFT on slabs in VASP 6.6.1, with no zero-point terms. A learned potential proposed the structures, r²SCAN+rVV10 converged them, and any other method is a single point on those. Where 17 saddles from the same search were set against experiments, mostly for small molecules on silicon and metals, r²SCAN+rVV10's energy from the gas was off by 0.38 eV on average (70% of their mean size), and too low in 16. Against seven measured activation energies of eliminations from silanes, halodisilanes and germanes in the gas, r²SCAN+rVV10 with zero-point terms was off by 0.18 eV on average (8%), and missed our mark on the changes between like reactions (0.28 eV off, or about 100% of their mean size). On those molecules ωB97M-V (7%) and CCSD(T) (5%) met our marks. The highest step of one atom's removal didn't predict the measured activation energies of eight whole etches of Si and SiO₂, and missed our mark. Three of those, all by halogens or their atoms, had a stage for which no path to a stable product was found, and the other five were off by 0.8 eV on average (about 80%). These checks, and any counts of repeated searches, are from calculations in our DFT code, another code. The quickest 26 of 28 steps that were searched afresh in both codes had the same sort of outcome, though in one a search found only a part of the path. Their r²SCAN+rVV10 barriers and other energies differed by a mean 0.018 eV (under 2%), and by at most 0.05 eV but for two reaction energies (0.13 and 0.28 eV), whose searches probably found different products. The other 2 weren't compared. RPBE has no dispersion term, so can put a state that dispersion binds, as it does a large adsorbed molecule, far too high. The methods' agreement is therefore also counted without it. A value “on a cluster” is a hybrid's on the slab, corrected to the named method on a cluster that is cut from it, and so isn't independent of that hybrid's."], "members": [{"member": "1, (*O)₃SiF, bond to *O (a back bond)", "note": "Its own record lists a doubt.", "r²SCAN+rVV10": -0.34, "CCSD(T) on a cluster": -0.27, "HSE06-D3(BJ)": -0.28, "rev-vdW-DF2": -0.29, "RPBE": -0.05, "ωB97M-V on a cluster": -0.29}, {"member": "2, (*O)₂SiF₂, bond to *O (a back bond)", "note": "Its own record lists a doubt.", "r²SCAN+rVV10": -0.28, "CCSD(T) on a cluster": -0.21, "HSE06-D3(BJ)": -0.23, "rev-vdW-DF2": -0.23, "RPBE": -0.01, "ωB97M-V on a cluster": -0.23}, {"member": "3, (*O)SiF₃, bond to *O (a back bond)", "note": "Its own record lists a doubt.", "r²SCAN+rVV10": -0.31, "CCSD(T) on a cluster": -0.2, "HSE06-D3(BJ)": -0.21, "rev-vdW-DF2": -0.23, "RPBE": 0.09, "ωB97M-V on a cluster": -0.25}], "agreement": {"margin": 0.03, "all methods but CCSD(T) on a cluster and RPBE and ωB97M-V on a cluster": {"on_each_member's_sign": {"agree": 3, "disagree": 0}, "on_each_pair's_order": {"agree": 1, "disagree": 0, "too_close_to_tell": 2}}, "all methods": {"on_each_member's_sign": {"agree": 1, "disagree": 1, "too_close_to_tell": 1}, "on_each_pair's_order": {"agree": 1, "disagree": 0, "too_close_to_tell": 2}}, "HSE06-D3(BJ) against r²SCAN+rVV10": {"on_each_member's_sign": {"agree": 3, "disagree": 0}, "on_each_pair's_order": {"agree": 1, "disagree": 0, "too_close_to_tell": 2}, "mean_difference": 0.07, "mean_absolute_difference_as_percent_of_the_mean_size": 22.6, "mean_absolute_difference_in_changes_between_members_as_percent_of_their_mean_size": 83.3}, "rev-vdW-DF2 against r²SCAN+rVV10": {"on_each_member's_sign": {"agree": 3, "disagree": 0}, "on_each_pair's_order": {"agree": 1, "disagree": 0, "too_close_to_tell": 2}, "mean_difference": 0.06, "mean_absolute_difference_as_percent_of_the_mean_size": 19.4, "mean_absolute_difference_in_changes_between_members_as_percent_of_their_mean_size": 50.0}, "CCSD(T) on a cluster against r²SCAN+rVV10": {"on_each_member's_sign": {"agree": 3, "disagree": 0}, "on_each_pair's_order": {"agree": 1, "disagree": 0, "too_close_to_tell": 2}, "mean_difference": 0.0833, "mean_absolute_difference_as_percent_of_the_mean_size": 26.9, "mean_absolute_difference_in_changes_between_members_as_percent_of_their_mean_size": 66.7}, "RPBE against r²SCAN+rVV10": {"on_each_member's_sign": {"agree": 1, "disagree": 1, "too_close_to_tell": 1}, "on_each_pair's_order": {"agree": 1, "disagree": 0, "too_close_to_tell": 2}, "mean_difference": 0.32, "mean_absolute_difference_as_percent_of_the_mean_size": 103.2, "mean_absolute_difference_in_changes_between_members_as_percent_of_their_mean_size": 216.7}, "ωB97M-V on a cluster against r²SCAN+rVV10": {"on_each_member's_sign": {"agree": 3, "disagree": 0}, "on_each_pair's_order": {"agree": 1, "disagree": 0, "too_close_to_tell": 2}, "mean_difference": 0.0533, "mean_absolute_difference_as_percent_of_the_mean_size": 17.2, "mean_absolute_difference_in_changes_between_members_as_percent_of_their_mean_size": 16.7}}}, {"quantity": "the reaction energy, in eV", "methods_and_checks": ["Plane-wave PAW DFT on slabs in VASP 6.6.1, with no zero-point terms. A learned potential proposed the structures, r²SCAN+rVV10 converged them, and any other method is a single point on those. Where 17 saddles from the same search were set against experiments, mostly for small molecules on silicon and metals, r²SCAN+rVV10's energy from the gas was off by 0.38 eV on average (70% of their mean size), and too low in 16. Against seven measured activation energies of eliminations from silanes, halodisilanes and germanes in the gas, r²SCAN+rVV10 with zero-point terms was off by 0.18 eV on average (8%), and missed our mark on the changes between like reactions (0.28 eV off, or about 100% of their mean size). On those molecules ωB97M-V (7%) and CCSD(T) (5%) met our marks. The highest step of one atom's removal didn't predict the measured activation energies of eight whole etches of Si and SiO₂, and missed our mark. Three of those, all by halogens or their atoms, had a stage for which no path to a stable product was found, and the other five were off by 0.8 eV on average (about 80%). These checks, and any counts of repeated searches, are from calculations in our DFT code, another code. The quickest 26 of 28 steps that were searched afresh in both codes had the same sort of outcome, though in one a search found only a part of the path. Their r²SCAN+rVV10 barriers and other energies differed by a mean 0.018 eV (under 2%), and by at most 0.05 eV but for two reaction energies (0.13 and 0.28 eV), whose searches probably found different products. The other 2 weren't compared. RPBE has no dispersion term, so can put a state that dispersion binds, as it does a large adsorbed molecule, far too high. The methods' agreement is therefore also counted without it. A value “on a cluster” is a hybrid's on the slab, corrected to the named method on a cluster that is cut from it, and so isn't independent of that hybrid's."], "members": [{"member": "1, (*O)₃SiF, bond to *O (a back bond)", "note": "Its own record lists a doubt. It's to the lowest product found, which is at another bond or site than the path. The path's own is +0.12 eV in r²SCAN+rVV10.", "r²SCAN+rVV10": -0.41, "HSE06-D3(BJ)": -0.3, "rev-vdW-DF2": -0.34, "RPBE": -0.07}, {"member": "2, (*O)₂SiF₂, bond to *O (a back bond)", "note": "Its own record lists a doubt. It's to the lowest product found, which is at another bond or site than the path. The path's own is -0.41 eV in r²SCAN+rVV10.", "r²SCAN+rVV10": -0.61, "HSE06-D3(BJ)": -0.5, "rev-vdW-DF2": -0.55, "RPBE": -0.4}, {"member": "3, (*O)SiF₃, bond to *O (a back bond)", "note": "Its own record lists a doubt. It's to the lowest product found. The path's own is -0.21 eV in r²SCAN+rVV10.", "r²SCAN+rVV10": -0.28, "HSE06-D3(BJ)": -0.22, "rev-vdW-DF2": -0.31, "RPBE": -0.59}], "agreement": {"margin": 0.03, "all methods but RPBE": {"on_each_member's_sign": {"agree": 3, "disagree": 0}, "on_each_pair's_order": {"agree": 2, "disagree": 0, "too_close_to_tell": 1}}, "all methods": {"on_each_member's_sign": {"agree": 3, "disagree": 0}, "on_each_pair's_order": {"agree": 1, "disagree": 2}}, "HSE06-D3(BJ) against r²SCAN+rVV10": {"on_each_member's_sign": {"agree": 3, "disagree": 0}, "on_each_pair's_order": {"agree": 3, "disagree": 0}, "mean_difference": 0.0933, "mean_absolute_difference_as_percent_of_the_mean_size": 21.5, "mean_absolute_difference_in_changes_between_members_as_percent_of_their_mean_size": 15.2}, "rev-vdW-DF2 against r²SCAN+rVV10": {"on_each_member's_sign": {"agree": 3, "disagree": 0}, "on_each_pair's_order": {"agree": 2, "disagree": 0, "too_close_to_tell": 1}, "mean_difference": 0.0333, "mean_absolute_difference_as_percent_of_the_mean_size": 12.3, "mean_absolute_difference_in_changes_between_members_as_percent_of_their_mean_size": 30.3}, "RPBE against r²SCAN+rVV10": {"on_each_member's_sign": {"agree": 3, "disagree": 0}, "on_each_pair's_order": {"agree": 1, "disagree": 2}, "mean_difference": 0.08, "mean_absolute_difference_as_percent_of_the_mean_size": 66.2, "mean_absolute_difference_in_changes_between_members_as_percent_of_their_mean_size": 197.0}}}]}